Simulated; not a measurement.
{"material": "amorphous Si₉₁Ca₉ oxynitride with 12% N", "nominal_atomic_percent": {"Ca": 3.21, "N": 7.72, "O": 56.59, "Si": 32.48}, "how_its_cells_were_made": "The learned potential PET-MAD-S 1.6 cooled 6 melts of about 102 atoms (starting temperature 4000 to 4500 K) at 88 to 99 K/ps, with its pressure corrected to DFT's, to 45% of their starting temperature, and then to 300 K in a few ps. VASP, in r²SCAN+rVV10 without spin, then relaxed each glass's atoms and volume at 0 K. Springs kept the hot anions from pairing. So fast a quench leaves more disorder than a real glass has, and the composition may really crystallise or unmix.", "cell": "Number 3 of 6. One cell's values scatter about the glass's.", "atoms_in_the_cell": {"Ca": 4, "N": 8, "O": 58, "Si": 33}, "structure": {"method": "A learned potential's quench, last relaxed in r²SCAN+rVV10 by our DFT code.", "cubic_cell_side_angstrom": 11.069, "positions_angstrom": {"Ca": [[1.03, 1.86, 7.81], [8.27, 6.95, 9.97], [4.56, 2.16, 8.11], [0.67, 0.01, 2.55]], "N": [[9.92, 5.82, 5.93], [2.5, 3.68, 7.67], [2.43, 10.09, 4.84], [8.32, 6.96, 1.38], [7.78, 10.93, 4.84], [5.82, 3.93, 8.96], [1.53, 5.78, 6.67], [9.4, 1.77, 6.1]], "O": [[10.32, 9.74, 9.3], [0.47, 5.13, 9.02], [5.12, 10.11, 0.42], [1.03, 3.65, 3.22], [1.02, 4.51, 0.65], [0.57, 3.19, 5.72], [10.18, 5.94, 10.82], [2.85, 6.15, 9.21], [10.51, 10.16, 5.34], [1.74, 8.85, 2.62], [10.09, 10.92, 0.71], [4.27, 8.42, 2.99], [1.04, 1.67, 1.36], [10.36, 5.42, 2.37], [5.05, 1.45, 1.49], [4.91, 0.6, 5.03], [5.56, 8.21, 7.12], [7.34, 6.69, 5.71], [5.96, 6.73, 9.25], [6.83, 8.42, 3.72], [5.88, 6.34, 2.31], [10.75, 7.65, 7.73], [0.74, 7.95, 5.38], [10.5, 1.16, 4.07], [2.91, 1.03, 6.75], [5.61, 0.64, 9.36], [3.46, 10.72, 2.45], [7.83, 5.72, 8.0], [1.79, 6.16, 2.52], [1.05, 9.87, 7.29], [8.6, 10.08, 2.48], [11.06, 7.73, 1.3], [6.85, 2.26, 3.95], [7.85, 4.07, 6.06], [4.01, 8.48, 9.36], [7.49, 4.25, 2.32], [2.63, 7.54, 0.45], [7.02, 5.21, 0.02], [6.55, 9.2, 9.46], [3.4, 3.29, 2.31], [9.33, 3.37, 3.86], [7.54, 10.91, 0.13], [9.65, 3.62, 10.57], [6.7, 1.76, 6.53], [9.5, 1.13, 9.63], [1.0, 0.46, 10.07], [7.36, 2.57, 10.69], [2.52, 1.55, 4.13], [0.8, 2.91, 9.92], [4.94, 6.93, 4.79], [5.04, 3.76, 0.46], [8.45, 2.95, 8.3], [5.31, 5.61, 6.97], [6.1, 10.69, 2.83], [8.46, 1.65, 1.98], [3.11, 2.08, 10.89], [2.96, 4.01, 4.88], [1.46, 8.45, 9.49]], "Si": [[4.92, 10.96, 1.76], [5.8, 6.9, 6.13], [8.39, 5.61, 6.38], [6.17, 10.6, 10.3], [3.24, 0.58, 5.27], [10.5, 0.01, 10.2], [6.49, 1.09, 5.03], [0.79, 4.89, 2.21], [8.08, 2.66, 6.79], [2.76, 7.61, 9.9], [6.3, 3.83, 10.54], [3.06, 9.42, 3.35], [6.19, 5.37, 8.31], [1.91, 5.18, 8.27], [8.57, 0.16, 1.31], [7.35, 9.91, 3.5], [8.73, 2.56, 9.83], [1.94, 4.2, 6.14], [1.55, 7.52, 1.67], [5.48, 8.2, 8.75], [9.9, 6.54, 1.27], [0.95, 9.5, 5.68], [5.53, 7.48, 3.39], [1.48, 1.86, 10.94], [7.23, 5.72, 1.59], [2.52, 3.09, 3.62], [9.45, 0.32, 5.14], [8.03, 2.9, 2.99], [0.37, 8.91, 8.44], [0.12, 6.73, 6.37], [11.05, 4.46, 10.42], [4.08, 2.64, 1.01], [10.35, 2.64, 4.87]]}}, "density": {"method": "The volume that VASP's r²SCAN+rVV10 gave after the learned potential's quench.", "known_error": "It was 4% from the measured density (root mean square) in 45 oxide glasses and dense films.", "g_per_cm3": 2.6}, "thermal_conductivity": {"method": "Calculated by the harmonic theory of Allen and Feldman, in r²SCAN+rVV10 without spin, by our plane-wave PAW DFT code. That relaxed the cell's atoms again at its volume, to 0.003 eV/Å, and found its force constants by perturbation theory, at 500 eV and Γ. They were interpolated to 4×4×4 wavevectors, with the long-ranged forces of the Born charges. A mode's diffusivity sums its couplings to the others by the heat flux, and we gave that sum's delta function a Gaussian's standard deviation of 1.5 meV, which is four spacings of the lower half of the modes. The modes have Bose–Einstein statistics, and the structure is frozen at every temperature. Anharmonicity, the long free paths of sound waves, any electrons' heat and a film's interfaces are left out.", "known_error": "It usually reads low, and it failed its check on films. For about 55 bulk oxide glasses at room temperature, it gave a median 0.8 of the measured value, and 0.65 to 1.1 for eight in ten. About a quarter of those were measured as diffusivities, which we multiplied by our own heat capacities. For 19 oxide and nitride films the median was 0.8 too, but that range was 0.5 to 1.6, and it predicted the changes between one laboratory's films no better than assuming none. In–Zn and In–Ga–Zn oxides read 0.45 to 0.75, and no oxide of Hf or Zr could be checked. Other temperatures are nearly unchecked, and the cold values can be much lower still, as Si₃N₄'s was at 100 K.", "at_300_k_w_per_m_k": 0.903, "along_x_y_and_z_at_300_k_w_per_m_k": [0.876, 0.939, 0.894], "by_temperature_w_per_m_k": {"100 K": 0.422, "150 K": 0.607, "200 K": 0.737, "250 K": 0.832, "300 K": 0.903, "400 K": 1.0, "500 K": 1.06, "600 K": 1.1}}, "dielectric_response": {"method": "Perturbation theory in r²SCAN+rVV10 by our DFT code, on a shifted 2×2×2 mesh, with the ions' part from the harmonic modes at Γ. One soft mode can dominate that part in a cell.", "known_error": "These weren't themselves checked against measurements. In 356 oxide cells both constants were a median 2% above those of a method in VASP, whose static constant erred by about 25% against measured oxides. That one was 1.6 to 1.8 times too high for five of nine films with much La or Zr, and only 0.4 to 0.6 of the four highest measured constants, those of Nb₂O₅, SrTa₂O₆, LaLuO₃ and a bismuth borate.", "electronic_dielectric_constant": 2.56, "static_dielectric_constant": 5.87, "mean_born_charges_e": {"Ca": 2.37, "N": -1.95, "O": -1.72, "Si": 3.2}}, "run_times": ["r²SCAN+rVV10 relaxation, perturbation theory with a field and Allen–Feldman sums in our DFT code (103 atoms): 453 s on 16 vCPUs (AMD EPYC)."]}